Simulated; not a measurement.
{"material": "amorphous In₆₃Zn₂₂Hf₈Sn₇ oxide", "family": "amorphous oxide semiconductors", "design": {"base": "In", "second": "Hf", "second_percent": 8, "third": "Sn", "third_percent": 7, "fourth": "Zn", "fourth_percent": 22}, "nominal_atomic_percent": {"Hf": 3.25, "In": 25.56, "O": 59.43, "Sn": 2.84, "Zn": 8.92}, "method": "One cell of this glass, which learned potentials quenched from the melt and DFT then relaxed. One cell's values scatter about the glass's. Springs kept the hot anions from pairing. So fast a quench leaves more disorder than a real glass has, and the composition may really crystallise or unmix. VASP then calculated the cells in r²SCAN+rVV10 at one k-point, without spin. A cell counts as relaxed if no force is over 0.15 eV/Å. A learned potential proposes how the ions follow a strain or a field, and directions in which it slides are pinned. That can leave one cell's modulus a fifth too high. The moduli are Voigt's averages, an upper bound. Neighbours are counted within 1.32 times the cation's usual distance to its three nearest anions, and their means are over the cations. The mean bond length averages each kind of bond's median. The formation energy is from the elements' crystals and molecules, whose runs had their own cutoff and k-meshes, with no correction. The electrons' responses are plain r²SCAN's. The spectrum is of independent electrons on a finer mesh, with the empty bands raised by HSE06's shift. Tauc's line is fitted where α is 30,000 to 200,000 per cm, and no gap is given where it ends well below the cells' lowest transitions. The index is at 633 nm, from ε∞ in a finite field, with that spectrum's dispersion.", "check_against_measurements": {"summary": "Against measurements on dense films and bulk glasses of oxides and oxynitrides, this method's mean error, and its root-mean-square error in a change, were: density 1% low and 5% (45 cases); Young's modulus 18% low and 21% (29 cases); index 1% high and 3% (34 cases); dielectric constant κ 3% low and 37% (76 cases); Tauc gap 13% low and 23% (31 cases, and 1 with no value). Over amorphous materials of all sorts, they were 1% high and 2% for 50 bond lengths, and 1% high and 13% for 53 coordination numbers. No formation energy or thermal conductivity was compared.", "properties": {"density": {"bar": "met", "least_change_taken_as_resolved": "12%"}, "Young's modulus": {"bar": "missed, with an error in a change of 21% (23% among films), against a bar of 11% and 64% for predicting no change", "least_change_taken_as_resolved": "26%"}, "refractive index": {"bar": "missed, with an error in a change of 4.1% among films, against a bar of 3.5% and 19% for predicting no change", "least_change_taken_as_resolved": "7%"}, "dielectric constant κ": {"bar": "missed, with an error in a change of 37% (45% among films), against a bar of 15% and 90% for predicting no change", "least_change_taken_as_resolved": "57%"}, "mean bond length": {"bar": "missed, with an error in a change of 2.7% among films, against a bar of 2% and 22% for predicting no change", "least_change_taken_as_resolved": "4%"}, "mean coordination number": {"bar": "missed, with an error in a change of 13% (15% among films), against a bar of 10% and 69% for predicting no change", "least_change_taken_as_resolved": "17%"}}}, "atoms_in_the_cell": {"Hf": 3, "In": 26, "O": 60, "Sn": 3, "Zn": 9}, "density_g_per_cm3": 6.978, "youngs_modulus_gpa": 112.187, "mean_coordination": 5.439, "mean_bond_length_angstrom": 2.119, "formation_energy_ev_per_atom": -1.914, "bulk_modulus_gpa": 119.088, "shear_modulus_gpa": 41.768, "failures": [], "structure_from_the_learned_potential": {"cubic_cell_side_angstrom": 10.943, "positions_angstrom": {"Hf": [[2.917, 6.273, 3.892], [7.902, 10.138, 5.599], [0.612, 7.144, 1.094]], "In": [[0.002, 8.824, 3.86], [3.198, 7.547, 9.481], [9.847, 10.153, 0.757], [8.147, 7.688, 1.988], [10.663, 9.975, 8.446], [6.714, 4.827, 2.838], [9.274, 4.827, 0.675], [5.467, 10.102, 10.937], [2.831, 8.319, 6.397], [7.974, 2.958, 5.725], [5.91, 6.023, 7.085], [4.856, 3.003, 5.694], [10.048, 1.508, 3.565], [0.359, 6.257, 8.355], [4.28, 1.852, 1.208], [8.902, 7.061, 6.332], [1.462, 0.291, 6.053], [4.433, 7.556, 1.559], [2.405, 1.848, 9.262], [2.173, 10.307, 0.689], [7.449, 2.133, 0.669], [0.068, 3.013, 6.855], [4.232, 10.605, 3.845], [10.289, 5.138, 4.005], [8.362, 4.229, 8.616], [5.853, 7.863, 4.433]], "O": [[9.929, 3.171, 5.004], [7.792, 5.186, 6.75], [8.997, 10.657, 7.24], [2.363, 6.852, 1.984], [1.388, 4.916, 3.699], [8.877, 9.559, 2.563], [2.39, 6.689, 7.692], [7.371, 6.706, 3.711], [3.901, 3.208, 10.243], [4.444, 6.869, 5.692], [4.191, 8.901, 8.086], [4.37, 6.243, 10.728], [6.473, 1.586, 9.734], [9.51, 8.016, 0.289], [1.227, 7.253, 10.111], [1.201, 4.271, 8.019], [1.7, 7.675, 4.718], [8.85, 4.237, 2.678], [6.261, 8.541, 1.265], [6.972, 8.072, 6.297], [3.409, 10.328, 5.741], [3.919, 1.707, 7.775], [0.23, 10.845, 4.416], [3.218, 0.284, 2.196], [9.868, 7.942, 8.101], [10.474, 5.758, 6.088], [3.36, 4.438, 5.06], [6.455, 3.746, 4.59], [4.569, 4.432, 7.448], [4.009, 1.826, 4.216], [4.088, 8.437, 3.478], [3.66, 8.894, 0.113], [4.707, 5.778, 2.73], [0.716, 1.212, 7.996], [9.064, 2.546, 7.653], [0.78, 2.357, 2.749], [1.251, 9.505, 7.167], [7.491, 5.91, 0.937], [6.505, 4.39, 9.429], [8.925, 3.111, 10.494], [1.643, 2.315, 5.635], [8.967, 1.089, 1.747], [9.186, 0.288, 9.842], [6.402, 10.672, 7.027], [1.027, 2.213, 10.707], [0.32, 5.151, 0.938], [3.055, 3.436, 1.934], [0.704, 9.181, 1.824], [6.918, 9.797, 9.518], [6.793, 7.043, 8.812], [10.256, 6.984, 2.842], [8.221, 0.95, 4.626], [9.28, 8.753, 5.163], [9.551, 5.638, 9.514], [3.678, 0.525, 10.502], [5.906, 3.396, 1.383], [6.092, 0.597, 1.448], [6.41, 2.447, 7.093], [0.563, 10.293, 10.351], [6.286, 10.002, 4.211]], "Sn": [[2.312, 3.032, 3.865], [5.272, 2.978, 8.78], [7.643, 0.502, 8.514]], "Zn": [[10.342, 1.821, 9.902], [7.436, 10.862, 2.748], [4.189, 4.624, 0.855], [8.642, 7.479, 9.575], [6.27, 6.058, 10.401], [1.185, 3.459, 1.173], [4.462, 10.831, 7.343], [2.718, 4.872, 6.948], [6.169, 8.756, 8.055]]}}, "structure_relaxed_by_dft": {"cubic_cell_side_angstrom": 10.889, "positions_angstrom": {"Hf": [[2.895, 6.256, 3.955], [7.851, 10.056, 5.62], [0.559, 7.166, 1.14]], "In": [[10.882, 8.777, 3.869], [3.181, 7.598, 9.477], [9.753, 10.061, 0.725], [8.067, 7.606, 2.032], [10.598, 9.921, 8.362], [6.568, 4.736, 2.9], [9.055, 4.834, 0.446], [5.426, 10.156, 0.023], [2.788, 8.329, 6.363], [8.041, 2.84, 5.747], [5.999, 6.05, 6.908], [4.753, 2.931, 5.729], [9.95, 1.433, 3.512], [0.399, 6.261, 8.431], [4.228, 1.893, 1.166], [9.012, 6.946, 6.299], [1.361, 0.339, 6.051], [4.326, 7.597, 1.577], [2.381, 2.16, 9.034], [2.078, 10.501, 0.502], [7.473, 2.219, 0.825], [0.241, 3.61, 6.486], [4.134, 10.605, 3.758], [10.288, 4.741, 3.257], [8.37, 4.112, 8.482], [5.809, 7.873, 4.372]], "O": [[9.805, 3.325, 4.773], [7.863, 5.154, 6.652], [8.916, 10.679, 7.208], [2.296, 6.772, 2.034], [1.358, 4.914, 3.888], [8.827, 9.447, 2.619], [2.437, 6.693, 7.716], [7.285, 6.577, 3.757], [3.87, 3.314, 10.144], [4.397, 6.866, 5.649], [4.118, 8.943, 8.053], [4.321, 6.289, 10.714], [6.363, 1.454, 9.936], [9.404, 7.916, 0.31], [1.286, 6.991, 10.168], [1.575, 4.024, 8.103], [1.652, 7.645, 4.71], [8.514, 3.871, 2.323], [6.182, 8.609, 1.422], [6.951, 8.01, 6.254], [3.328, 10.359, 5.693], [4.114, 1.835, 7.599], [0.24, 10.822, 4.345], [3.03, 0.405, 2.148], [9.778, 7.923, 8.091], [10.668, 5.669, 6.518], [3.383, 4.432, 5.099], [6.417, 3.6, 4.714], [4.839, 4.383, 7.418], [3.978, 1.86, 4.123], [4.0, 8.453, 3.487], [3.587, 8.958, 0.146], [4.643, 5.778, 2.751], [0.878, 1.024, 8.025], [9.571, 2.729, 7.538], [0.567, 2.617, 2.746], [1.076, 9.357, 6.938], [7.347, 5.924, 0.974], [6.639, 4.308, 9.593], [8.935, 2.996, 10.347], [1.582, 2.34, 5.529], [8.905, 0.959, 1.723], [9.198, 0.264, 9.759], [6.336, 10.599, 7.035], [1.04, 1.904, 10.639], [0.126, 5.042, 1.124], [2.914, 3.453, 1.854], [0.666, 9.123, 1.852], [6.903, 9.669, 9.538], [6.688, 6.984, 8.734], [10.122, 6.852, 2.834], [8.201, 0.935, 4.667], [9.257, 8.658, 5.188], [9.466, 5.623, 9.421], [3.701, 0.629, 10.349], [5.767, 3.402, 1.407], [5.974, 0.628, 1.592], [6.948, 2.345, 7.541], [0.528, 9.826, 10.271], [6.2, 9.993, 4.261]], "Sn": [[2.292, 3.055, 3.789], [5.39, 2.955, 8.877], [7.553, 0.487, 8.565]], "Zn": [[10.35, 1.861, 9.423], [7.312, 10.654, 2.696], [4.09, 4.685, 0.896], [8.506, 7.512, 9.505], [6.186, 6.028, 10.331], [1.077, 3.325, 0.975], [4.396, 10.81, 7.288], [2.961, 4.934, 7.063], [6.095, 8.723, 8.01]]}}, "run_times": ["melt and quench on the learned potential PET-MAD-S 1.6 (with VASP's single points, to correct its pressure), 6 runs (101 to 104 atoms): 3,202 to 7,918 s each on 16 vCPUs (AMD EPYC).", "r²SCAN+rVV10 relaxation in VASP, 6 runs (101 to 104 atoms): 1,032 to 7,809 s each on 16 vCPUs (AMD EPYC, Intel Xeon).", "r²SCAN response to a field in VASP, 4 runs (101 to 104 atoms): 1,420 to 1,921 s each on 16 vCPUs (AMD EPYC, Intel Xeon).", "r²SCAN+rVV10 force constants in VASP, 4 runs (101 to 104 atoms): 1,718 to 2,421 s each on 16 vCPUs (Intel Xeon).", "r²SCAN+rVV10 elastic constants in VASP, 6 runs (101 to 104 atoms): 1,933 to 3,914 s each on 16 vCPUs (AMD EPYC, Intel Xeon).", "HSE06 levels in VASP, 4 runs (101 to 104 atoms): 246 to 391 s each on 16 vCPUs (AMD EPYC, Intel Xeon).", "r²SCAN optical spectrum in VASP, 4 runs (101 to 104 atoms): 1,439 to 2,869 s each on 16 vCPUs (AMD EPYC, Intel Xeon)."]}